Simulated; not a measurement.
{"formula": "Cd3ZnS4", "space_group": "P-43m", "property": "point defect", "of": {"defect": "Li on Zn's site"}, "method": {"name": "HSE06 supercell at one k-point, with the atoms held where r²SCAN left them after a search in PBEsol, and corrected for its size", "program": "VASP 6.6.1, with our DFT code for the band gap and the permittivities, and pydefect 0.10.1 for the correction", "known_error": "Only two deep acceptors' levels were checked, which were 0.06 and 0.13 eV deeper than measured; it binds localised holes less deeply than our study in r²SCAN, by up to 2 eV in the widest gaps."}, "notes": ["This Li has no valence electron left to give once the defect's charge is −1, so at +1 the further holes are on the host's atoms. Only the nearest neighbours are listed, so longer bonds may be left out.", "The remaining notes are on the crystal's structure and ground state.", "The gap in r²SCAN is typically 20 to 30% too narrow, by our tests."], "caution": "Some of these results are doubtful; see the notes after them.", "structure": {"cell": {"a": 5.753}, "sites": [["Cd", "3c", 0, 0.5, 0.5], ["Zn", "1a", 0, 0, 0], ["S", "4e", 0.2365, 0.2365, 0.2365]], "relaxed_in": "r²SCAN", "starting_structure": "a calculated one from the Materials Project"}, "values": {"host_band_gap_eV": 2.33, "stable_charges": [1, -1], "further_charges_may_be_stable": true, "transition_levels": [{"charges": "+1/-1", "above_valence_band_eV": 0.36, "below_conduction_band_eV": 1.97}]}, "ground_state": {"method": "r²SCAN", "program": "our DFT code", "energy_above_hull_meV_per_atom": 13, "magnetic_order": "none"}, "notes_on_the_results": {"notes": ["Charges from +3 to −1 were calculated, in a supercell of 48 atoms whose images lie 10.0 Å apart. There, at one mean-value k-point, away from Γ, VASP relaxed 15 defect structures with PBEsol, and then, with r²SCAN, the best at each charge that the defect held. A relaxation stops, often at its first step in the second functional, once it is predicted to gain under 4 meV more in the first or 8 meV in the second, and that gain is counted. One that runs out of steps may have up to 50 meV left. The size correction (after Kumagai and Oba) uses a static permittivity of 9.1.", "VASP then ran HSE06 on four of the defect's structures and on the perfect cell, with the atoms held. Those are the states that were stable in r²SCAN or might become so, and the hybrid hasn't tested any other charge. The valence-band top is the perfect cell's highest level, moved by r²SCAN's step from its k-point to the true top, and the gap of 2.3 eV is HSE06's by our DFT code.", "As the Fermi level rises through the gap, the defect's charge goes from +1 to −1. (+1/−1) lies 0.36 eV above the valence-band top and 1.97 eV below the conduction-band bottom. It takes more than one electron at once (negative U), and there the charge 0 lies 0.20 eV higher by a hydrogen-like estimate.", "Counting from the valence-band top, the study from r²SCAN's energies, in the same gap, has (+1/0) at 0.21 eV; (0/−1) at 0.24 eV. That study's energy at a charge of 0 isn't plain r²SCAN's, whose self-interaction tends to spread a carrier. The trapped hole's energy is taken from its orbital, as calculated in the same structure without that carrier.", "At a charge of −1, it has 4 S at 2.42 to 2.45 Å, where Zn had 4 S at 2.36 Å. At a charge of +1, it has 4 S at 2.31 to 2.42 Å, where Zn had 4 S at 2.36 Å, and lies 0.5 Å off the site, and 2 S atoms have moved 0.9 Å off their sites, and two S have formed a bond of 2.11 Å.", "A charge of 0 came out stable in r²SCAN, and here its energy is only an estimate, so the level that skips it may be false."]}, "run_times": {"this_property": ["Our DFT code, r²SCAN single point (8 atoms, 54 k-points): 11 s on 4 vCPUs (Intel Xeon).", "Our DFT code, HSE06 single point (8 atoms, 54 k-points): 15 s on 16 vCPUs (AMD EPYC).", "Our DFT code, r²SCAN single point with band energies (8 atoms, 5×5×5 k-mesh, bands at 4 k-points): 6 s on 4 vCPUs (AMD EPYC).", "Our DFT code, r²SCAN DFPT Γ-point phonons, permittivity and Born charges with their ground state (8 atoms, 5×5×5 k-mesh, further k-points of its own for the field's response): 21 s on 16 vCPUs (AMD EPYC).", "pydefect, finite-size charge corrections, 21 runs: 2 to 3 s each on 4 vCPUs, summing to 45 s.", "Its runs, timed or not, include those on the perfect crystal, and the semilocal search for the defect's structures."]}}